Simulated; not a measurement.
{"formula": "Ga2O3", "crystal": "β-Ga2O3", "space_group": "C2/m", "property": "how much a point defect lowers the lattice thermal conductivity", "of": {"defect": "a vacancy on O's site", "site": "4i (0.4963, 0, 0.7561)", "charge": 0, "unpaired_electrons": 0, "masses_amu": {"O": 16.0}, "1e20_per_cm3_as_percent_of_the_atoms": 0.11}, "series": ["Defects on O's site in β-Ga2O3, at a charge of 0, as scatterers of heat", "A vacancy on O's site in β-Ga2O3, at 4i (0.4963, 0, 0.7561), at each charge, as a scatterer of heat", "A vacancy on O's site in different crystals, at a charge of 0, as a scatterer of heat"], "method": {"programs": "VASP 6.6.1 for the forces, phono3py 4.13 for three-phonon scattering and the Boltzmann equation, FourPhonon 1.3 for four-phonon scattering, and our own scripts for the sum over the three lowest branches, isotope scattering (by Tamura's formula), relaxations, force constants and T-matrix", "steps": ["The defect was relaxed in r²SCAN from only 3 starting structures, which ended within 0.01 eV of each other, and the lowest was kept, so a lower structure may have been missed. Its charge and spin were chosen to give a closed shell, and we haven't checked that this charge is the stable one at any Fermi level.", "It was relaxed in r²SCAN in supercells of 90 and 160 sites, and from r²SCAN's structure in HSE06 and in PBEsol in 90, each at that method's own lattice constants. Its distances and stretching constants are given for the large supercell in r²SCAN, and for the small one in the other two.", "In each of those, force constants were calculated for the first neighbours of the vacant site, and for any far-moved or spin-bearing atoms and their neighbours, by moves of ±0.02 Å, with symmetry used for equivalent atoms. In r²SCAN's small supercell that was done for the nearest 15 atoms, out to about the second neighbours, and every method takes the outer ones' part from there. HSE06 and PBEsol take the change from the small supercell to the large one from r²SCAN. Further out, to about 9 Å, the change in the force constants comes from the defect's strain and the pure crystal's third-order constants.", "Each phonon's rate of scattering is the T-matrix's, which holds to all orders for one defect in an endless crystal (after Mingo and others, 2010). It's averaged over the defect's orientations, multiplied by the concentration, and added to the phonon's other rates. A rate that is given for a frequency is a weighted mean over the phonons within about 12% of it, each scaled to it as the fourth power (or within about 20% and as the square, for the pure crystal's). So near a sharp resonance it can be far from the rate at that very frequency. Mass and bonds interfere, so their separate parts don't add up to the whole. A resonance here is a frequency at which one scattering channel's phase shift rises through an odd multiple of π/2, where that channel scatters as strongly as it can. It may be sharp or very broad, and is counted only if the shift goes on by at least 0.1π before it falls back. The shifts are found with the crystal's spectrum smoothed over about 0.2% of its highest frequency, so a resonance that needs a sharper feature of that spectrum, such as a flat band's edge, isn't counted. In 200 tests on coarser grids of frequencies and wavevectors, 96% gave the same result within 3%. In the others the lowest resonance moved by up to 60%, or was found on only one grid.", "The pure crystal was relaxed in each method, at 0 K and with no thermal expansion. HSE06's was relaxed in r²SCAN with the hybrid's change in the forces and stress added, as found in a supercell of 90 atoms.", "Its harmonic force constants come from moving each atom by ±0.02 Å, in r²SCAN in a supercell of 160 atoms. HSE06's and PBEsol's are those, plus the method's own difference from r²SCAN in 90 atoms. Each supercell has one k-point, away from Γ, and a cutoff of 420 eV. The dipoles' long-range part has VASP's Born charges in PBEsol, and the electronic permittivity in r²SCAN from our DFT code. It's multiplied by 1.05 in HSE06 and 0.91 in PBEsol, as fitted to their distant force constants.", "Its third- and fourth-order constants were fitted to the forces in small, randomly shaken supercells, in r²SCAN and in PBEsol. HSE06 has no fit of its own. It takes r²SCAN's, with the third order multiplied by 0.99, the ratio of the two methods' cubic forces in one shaken supercell.", "The conductivity is the lattice's alone, with three-phonon, four-phonon and natural isotope scattering, and is a mean over directions unless one is named. Relaxation times were summed over a mesh of 2,990 wavevectors, except in the three lowest branches, which our own script summed over 6,000 distinct ones that crowd towards Γ. There the three- and four-phonon rates are interpolated, with the three-phonon ones near Γ calculated on meshes two and four times as fine. For longer waves than were calculated, both are taken to fall as the square of the frequency. What the full solution of the Boltzmann equation adds to the relaxation times' result was taken from a mesh of 126 wavevectors, and the tunnelling between branches was added."], "known_error": "This method missed our pass mark against measurements at 300 K. For 11 impurities that give few free carriers, r²SCAN's added thermal resistivity is typically off by a factor of 1.6, either way, where the mark was 1.5. The worst three are off by 2.5 to 3, and the conductivity itself typically by 22%. Of 21 pairs of their samples that differ clearly, 15 are in the right order. A twelfth impurity gave no result. No oxide is in that check. The change in the force constants is cut off beyond the nearest atoms, in every method alike. Against r²SCAN's own forces for a frozen sound wave, on ten dopants, that put the bonds' part of the scattering off by about 10% in the middle of the acoustic band, and by a typical factor of 1.5 (2.7 at worst) at the lowest frequencies tested, either way. Against published calculations of 12 defects, r²SCAN's added resistivity is within 40% for nine. For three shallow dopants it's about two to four times smaller than theirs, which we haven't explained."}, "results": {"r²SCAN": {"mean_conductivity_at_300_K_W_per_m_K": {"pure": 19.0, "1e17 per cm³": 19.0, "1e18 per cm³": 19.0, "1e19 per cm³": 18.8, "1e20 per cm³": 17.0, "1e21 per cm³": 11.6}, "defects_per_cm3_that_lower_it_by": {"a tenth": 9.4e+19, "half": "over 1e21"}, "with_1e20_defects_per_cm3": {"fall_at_300_K_percent": 10, "added_thermal_resistivity_at_300_K_m_K_per_kW": 6.1, "other_conductivities_W_per_m_K": {"along a, at 300 K": {"pure": 14.1, "with_defects": 12.6}, "along b, at 300 K": {"pure": 24.5, "with_defects": 21.8}, "across a and b, at 300 K": {"pure": 18.6, "with_defects": 16.7}, "at 200 K": {"pure": 32.5, "with_defects": 27.2}, "at 400 K": {"pure": 13.6, "with_defects": 12.6}, "at 600 K": {"pure": 8.71, "with_defects": 8.29}, "with boundaries that limit free paths to 20 nm, at 300 K": {"pure": 6.17, "with_defects": 5.61}, "with boundaries that limit free paths to 100 nm, at 300 K": {"pure": 10.2, "with_defects": 8.99}, "with boundaries that limit free paths to 1000 nm, at 300 K": {"pure": 15.0, "with_defects": 13.2}}, "below_which_half_of_the_heat_is_carried_by_relaxation_times_at_300_K": {"frequency_THz": {"pure": 2.3}, "free_path_nm": {"pure": 79}}, "mean_scattering_rates_of_phonons_at_300_K_per_ns": {"1 THz": {"by_the_defects": 0.14, "in_the_pure_crystal": 16}, "1.5 THz": {"by_the_defects": 0.78, "in_the_pure_crystal": 36}, "2 THz": {"by_the_defects": 3.1, "in_the_pure_crystal": 63}, "3 THz": {"by_the_defects": 34, "in_the_pure_crystal": 130}, "4 THz": {"by_the_defects": 43, "in_the_pure_crystal": 210}, "6 THz": {"by_the_defects": 60, "in_the_pure_crystal": 320}}}, "lowest_resonance": {"frequency_THz": 3.4}, "the_neighbours_of_the_empty_site": [{"to": "2 Ga", "distance_Å": 1.6}, {"to": "1 Ga", "distance_Å": 2.09}], "O's_neighbours_in_the_pure_crystal": [{"to": "2 Ga", "distance_Å": 1.84, "stretching_constant_eV_per_Å2": 13.1}, {"to": "1 Ga", "distance_Å": 1.94, "stretching_constant_eV_per_Å2": 6.0}]}, "HSE06": {"mean_conductivity_at_300_K_W_per_m_K": {"pure": 16.4, "1e17 per cm³": 16.4, "1e18 per cm³": 16.4, "1e19 per cm³": 16.2, "1e20 per cm³": 15.0, "1e21 per cm³": 10.6}, "defects_per_cm3_that_lower_it_by": {"a tenth": 1.2e+20, "half": "over 1e21"}, "with_1e20_defects_per_cm3": {"fall_at_300_K_percent": 8.8, "added_thermal_resistivity_at_300_K_m_K_per_kW": 5.9, "other_conductivities_W_per_m_K": {"along a, at 300 K": {"pure": 12.1, "with_defects": 11.1}, "along b, at 300 K": {"pure": 20.9, "with_defects": 19.0}, "across a and b, at 300 K": {"pure": 16.3, "with_defects": 14.9}, "at 200 K": {"pure": 27.7, "with_defects": 23.8}, "at 400 K": {"pure": 11.8, "with_defects": 11.0}, "at 600 K": {"pure": 7.61, "with_defects": 7.32}, "with boundaries that limit free paths to 20 nm, at 300 K": {"pure": 5.65, "with_defects": 5.21}, "with boundaries that limit free paths to 100 nm, at 300 K": {"pure": 9.04, "with_defects": 8.14}, "with boundaries that limit free paths to 1000 nm, at 300 K": {"pure": 13.1, "with_defects": 11.7}}, "below_which_half_of_the_heat_is_carried_by_relaxation_times_at_300_K": {"frequency_THz": {"pure": 2.2}, "free_path_nm": {"pure": 74}}, "mean_scattering_rates_of_phonons_at_300_K_per_ns": {"1 THz": {"by_the_defects": 0.15, "in_the_pure_crystal": 21}, "1.5 THz": {"by_the_defects": 0.81, "in_the_pure_crystal": 47}, "2 THz": {"by_the_defects": 3.2, "in_the_pure_crystal": 82}, "3 THz": {"by_the_defects": 30, "in_the_pure_crystal": 160}, "4 THz": {"by_the_defects": 43, "in_the_pure_crystal": 280}, "6 THz": {"by_the_defects": 56, "in_the_pure_crystal": 380}}}, "lowest_resonance": {"frequency_THz": 3.7}, "the_neighbours_of_the_empty_site": [{"to": "2 Ga", "distance_Å": 1.61}, {"to": "1 Ga", "distance_Å": 2.09}], "O's_neighbours_in_the_pure_crystal": [{"to": "2 Ga", "distance_Å": 1.84, "stretching_constant_eV_per_Å2": 12.7}, {"to": "1 Ga", "distance_Å": 1.94, "stretching_constant_eV_per_Å2": 5.4}]}, "PBEsol": {"mean_conductivity_at_300_K_W_per_m_K": {"pure": 17.2, "1e17 per cm³": 17.2, "1e18 per cm³": 17.2, "1e19 per cm³": 17.0, "1e20 per cm³": 15.4, "1e21 per cm³": 10.5}, "defects_per_cm3_that_lower_it_by": {"a tenth": 9.6e+19, "half": "over 1e21"}, "with_1e20_defects_per_cm3": {"fall_at_300_K_percent": 10, "added_thermal_resistivity_at_300_K_m_K_per_kW": 6.7, "other_conductivities_W_per_m_K": {"along a, at 300 K": {"pure": 12.5, "with_defects": 11.2}, "along b, at 300 K": {"pure": 22.4, "with_defects": 20.0}, "across a and b, at 300 K": {"pure": 16.8, "with_defects": 15.0}, "at 200 K": {"pure": 29.1, "with_defects": 24.4}, "at 400 K": {"pure": 12.3, "with_defects": 11.4}, "at 600 K": {"pure": 7.93, "with_defects": 7.56}, "with boundaries that limit free paths to 20 nm, at 300 K": {"pure": 5.83, "with_defects": 5.3}, "with boundaries that limit free paths to 100 nm, at 300 K": {"pure": 9.48, "with_defects": 8.38}, "with boundaries that limit free paths to 1000 nm, at 300 K": {"pure": 13.8, "with_defects": 12.1}}, "below_which_half_of_the_heat_is_carried_by_relaxation_times_at_300_K": {"frequency_THz": {"pure": 2.2}, "free_path_nm": {"pure": 72}}, "mean_scattering_rates_of_phonons_at_300_K_per_ns": {"1 THz": {"by_the_defects": 0.18, "in_the_pure_crystal": 18}, "1.5 THz": {"by_the_defects": 0.97, "in_the_pure_crystal": 40}, "2 THz": {"by_the_defects": 4.0, "in_the_pure_crystal": 70}, "3 THz": {"by_the_defects": 43, "in_the_pure_crystal": 140}, "4 THz": {"by_the_defects": 44, "in_the_pure_crystal": 230}, "6 THz": {"by_the_defects": 74, "in_the_pure_crystal": 350}}}, "lowest_resonance": {"frequency_THz": 3.2}, "the_neighbours_of_the_empty_site": [{"to": "2 Ga", "distance_Å": 1.6}, {"to": "1 Ga", "distance_Å": 2.07}], "O's_neighbours_in_the_pure_crystal": [{"to": "2 Ga", "distance_Å": 1.84, "stretching_constant_eV_per_Å2": 12.2}, {"to": "1 Ga", "distance_Å": 1.94, "stretching_constant_eV_per_Å2": 5.6}]}}, "agreement": "At 300 K, 1e20 of these defects per cm³ lower the mean conductivity by 10% in r²SCAN, 8.8% in HSE06 and 10% in PBEsol. So the methods agree closely on the added resistivity, whose largest value is 1.14 times the smallest. The lowest resonance is at 3.4 THz in r²SCAN, 3.7 THz in HSE06 and 3.2 THz in PBEsol.", "structure": {"host": {"cell_in_Å": {"r²SCAN": {"a": 12.276, "b": 3.047, "c": 5.822, "β": 103.8}, "HSE06": {"a": 12.285, "b": 3.042, "c": 5.807, "β": 103.736}, "PBEsol": {"a": 12.273, "b": 3.049, "c": 5.811, "β": 103.733}}, "sites_in_r²SCAN": [["Ga", "4i", 0.0907, 0.0, 0.295], ["Ga", "4i", 0.3412, 0.0, 0.1853], ["O", "4i", 0.1647, 0.0, 0.6094], ["O", "4i", 0.1733, 0.0, 0.0629], ["O", "4i", 0.4963, 0.0, 0.7561]], "starting_structure": "a measured one from the Crystallography Open Database"}, "nearby_atoms_in_r²SCAN_in_Å_from_the_empty_site_with_x_along_a_and_y_in_the_plane_of_a_and_b": [["Ga", -0.93, -1.27, -0.27], ["Ga", -0.93, 1.27, -0.27], ["Ga", 2.05, 0.0, 0.37], ["O", -0.57, 0.0, 2.67], ["O", 2.21, -1.49, -0.82], ["O", 2.21, 1.49, -0.82], ["O", 1.75, -1.48, 1.73], ["O", 1.75, 1.48, 1.73], ["O", -0.03, 2.93, 0.0], ["O", -0.03, -2.93, 0.0], ["O", -1.45, -1.51, -2.06], ["O", -1.45, 1.51, -2.06], ["O", -2.34, -1.52, 1.03], ["O", -2.34, 1.52, 1.03], ["O", 0.79, 0.0, -2.88]]}, "notes": {"on all the methods": ["These values are for this defect alone, spread at random, with no clusters or precipitates. The higher concentrations may be far more than the crystal can dissolve.", "Spin–orbit coupling is left out.", "In r²SCAN, the added resistivity at 1e20 per cm³ changes by 3.2% without the finest mesh of wavevectors, by relaxation times, and by 5.3% if the second neighbours' own force constants come from the strain alone.", "One of the pure crystal's shear moduli can be found from its long waves in two ways, which elasticity requires to agree. As speeds of sound, they differ by 8% in r²SCAN, probably from errors in the supercell's most distant force constants. ", "The pure crystal's own force constants and scattering rates were calculated once beforehand, in 1,291 core-hours, which the runs below leave out."]}, "run_times": ["r²SCAN relaxation in VASP, 6 runs (89 atoms): 156 to 1,692 s each on 16 vCPUs (AMD EPYC, Intel Xeon).", "r²SCAN force constants in VASP, 5 runs (89 atoms): 1,219 to 2,150 s each on 16 vCPUs (AMD EPYC, Intel Xeon).", "the change in the force constants, and the supercell's stability, 4 runs: 1 to 2 s each on 4 vCPUs (AMD EPYC, Intel Xeon).", "r²SCAN relaxation in VASP, 2 runs (159 atoms): 704 to 2,002 s each on 32 vCPUs (AMD EPYC).", "r²SCAN force constants in VASP, 2 runs (159 atoms): 2,189 to 3,202 s each on 32 vCPUs (AMD EPYC, Intel Xeon).", "the T-matrix, and the Boltzmann equation in phono3py, 3 runs: 99 to 162 s each on 16 vCPUs (Intel Xeon).", "the scattering's phase shifts, for any resonances, 3 runs: 59 to 64 s each on 16 vCPUs (Intel Xeon).", "HSE06 relaxation in VASP (89 atoms): 1,514 s on 32 vCPUs (AMD EPYC).", "HSE06 force constants in VASP, 2 runs (89 atoms): 2,964 to 3,066 s each on 32 vCPUs (Intel Xeon).", "PBEsol relaxation in VASP (89 atoms): 359 s on 16 vCPUs (Intel Xeon).", "PBEsol force constants in VASP (89 atoms): 927 s on 16 vCPUs (Intel Xeon)."]}